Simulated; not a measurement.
{"formula": "WSI", "space_group": "F-43m", "property": "refractive index and optical absorption", "method": {"name": "r²SCAN by independent particles, moved to HSE06's gap, without excitons, local fields, phonons or spin–orbit coupling", "program": "dft", "known_error": "In our tests on 54 crystals with direct gaps over 1.2 eV, it missed the refractive index measured below the gap by 3% on average, while Abbe numbers were about a quarter too high, and absorption near the edge was often only half the measured."}, "notes": ["If p, d or f levels of W and I form a band edge, spin–orbit coupling mixes them, which can brighten a weak or forbidden transition, though not one that parity forbids.", "The onsets share the error of HSE06's gap. We have no test on such crystals, and in our tests on other compounds of early transition metals HSE06 was usually wider than the measured gap, mostly an edge of absorption, by 0.4 to 1.0 eV.", "The remaining notes are on the crystal's structure and ground state.", "The gap in r²SCAN is typically 20 to 30% too narrow, by our tests.", "With spin–orbit coupling a gap in r²SCAN is usually too narrow, so it needn't be nearer the real one than the gap without."], "caution": "Some of these results are doubtful; see the notes after them.", "structure": {"cell": {"a": 10.441}, "sites": [["W", "16e", 0.0935, 0.0935, 0.0935], ["S", "16e", 0.872, 0.872, 0.872], ["I", "16e", 0.3734, 0.3734, 0.3734]], "relaxed_in": "r²SCAN", "starting_structure": "a calculated one from the Alexandria database"}, "values": {"refractive_index_at_long_wavelengths": 2.96, "electronic_permittivity": 8.74, "refractive_index_at_589_nm": 3.35, "abbe_number": null, "onset_of_direct_absorption_at_1_per_μm_eV": 2.25, "onset_above_band_gap_eV": 0.34, "onset_of_direct_absorption_at_10_per_μm_eV": 2.54, "direct_absorption_at_589_nm_per_μm": 0.25, "efficiency_of_an_ideal_solar_cell_0.5_μm_thick_by_direct_absorption_percent": 15.9}, "ground_state": {"method": "r²SCAN", "program": "dft", "energy_above_hull_meV_per_atom": 76, "magnetic_order": "none"}, "notes_on_the_results": {"notes": ["Every transition is moved up by 0.61 eV, which makes the least direct gap 2.01 eV, as in HSE06. The band gap in HSE06 is 1.90 eV, and without phonons nothing is absorbed between the two.", "The transition across r²SCAN's least direct gap, at X, is weak: its Kane energy 2|p|²/m is 0.01 eV, as a mean over polarisations. That is summed over the 2 transitions within about 0.03 eV of the lowest. The first transition at that point whose mean Kane energy is 1 eV or more lies 1.69 eV higher.", "Up to 9 eV, the mean ε₂, smoothed by 0.1 eV, has 6 peaks, of which the lowest in energy and the most prominent are 7.0 at 3.2 eV, 8.7 at 4.1 eV, 11 at 4.9 eV and 10 at 6.8 eV.", "Light of 589 nm lies above the direct gap, so the index there is the real part of a complex one, which we haven't tested and which can change fast with the wavelength. The index rises by 0.4658 from 656 to 486 nm, for an Abbe number of 5.1, which doesn't count, since the crystal absorbs at or near those wavelengths.", "Sunlight (AM1.5G) offers 16.8 mA/cm² above the band gap of 1.90 eV, of which a film 500 nm thick on a mirror, with no reflection at its front, absorbs 10.8 by direct transitions. With only the radiative loss of a perfect absorber with that gap, a film's efficiency would be 15.9%.", "Spin–orbit coupling, which is left out, narrows the least direct gap by 0.15 eV, and may move the onsets by as much."]}, "run_times": {"this_property": ["HSE06 single point (12 atoms, 4×4×4 k-mesh): 37 s on 16 vCPUs (Intel Xeon).", "r²SCAN single point with independent-particle optics (12 atoms, 4×4×4 k-mesh, 147 bands, k·p interpolation between the k-points): 48 s on 4 vCPUs (Intel Xeon).", "r²SCAN single point with independent-particle optics (12 atoms, 4×4×4 k-mesh, 1 k-point for the optics, 39 empty bands): 25 s on 4 vCPUs (Intel Xeon).", "Together these used 15 vCPU-minutes."]}}